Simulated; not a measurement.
{"formula": "Cs8Au4HBr3", "space_group": "R-3m", "property": "relaxed structure and formation energy", "method": {"name": "r²SCAN+rVV10", "program": "our DFT code"}, "notes": ["A learned potential took the relaxation's first steps, and DFT finished it. No distortion of lower symmetry was looked for, except any that an order of spins or orbitals brings, so the crystal may be unstable against one.", "The values with spin–orbit coupling rest on a further run, with no atom moved. All the others leave it out. In our tests on six compounds, our DFT code and VASP differed by 0.01 eV per atom on average in the coupling's effect on the formation energy.", "The hull is built from a list of measured and predicted phases of these elements, in the same method. Most of those were relaxed by a learned potential and then loosely by DFT, which in a few left the potential's cell as it was.", "In our tests the cohesive energies of 22 transition metals missed by 0.4 eV per atom on average, and a compound carries its elements' errors in proportion.", "A label such as Cs1 counts that element's sites, in the structure's order.", "The formation energy is relative to bcc Cs, fcc Au, H₂ molecules and solid Br₂.", "Our list of phases has no other structure of this formula, so none was compared.", "In our tests on compounds of Rh, Ir, Pd, Pt or Au with oxygen or a halogen, the gap in r²SCAN+rVV10 was typically 30 to 50% narrower than HSE06's, which may itself be too wide."], "caution": "Some of these results are doubtful; see the notes after them.", "structure": {"cell": {"a": 10.013, "c": 24.85}, "sites": [["Cs", "6c", 0, 0, 0.2506], ["Cs", "18h", 0.1599, 0.8401, 0.5803], ["Au", "3a", 0, 0, 0], ["Au", "9e", 0.5, 0, 0], ["H", "3b", 0, 0, 0.5], ["Br", "9d", 0.5, 0, 0.5]], "relaxed_in": "r²SCAN+rVV10", "before_relaxation": {"source": "a calculated one from the Alexandria database", "space_group": "R-3m", "cell": {"a": 10.303, "c": 25.439}, "sites": [["Cs", "6c", 0, 0, 0.2495], ["Cs", "18h", 0.1608, 0.8392, 0.5796], ["Au", "3a", 0, 0, 0], ["Au", "9e", 0.5, 0, 0], ["H", "3b", 0, 0, 0.5], ["Br", "9d", 0.5, 0, 0.5]]}}, "values": {"formation_energy_eV_per_atom": -0.886, "energy_above_hull_meV_per_atom": 84, "cohesive_energy_eV_per_atom": 2.65, "band_gap_eV": 2.39, "density_g_per_cm3": 4.83, "volume_Å3_per_atom": 44.95, "magnetic_order": "none", "formation_energy_with_spin_orbit_eV_per_atom": -0.853, "band_gap_with_spin_orbit_eV": 2.33, "dimensions_of_bonding": 3, "is_polar": false, "nearest_neighbours_Å": {"Cs–H": 3.42, "Cs–Au": 3.55, "Cs–Br": 3.56}, "neighbours": {"Cs1": "3 Au at 3.55 Å and 3 Br at 3.56 Å", "Cs2": "1 H at 3.42 Å, 3 Au (2 at 3.55 and 1 at 3.69 Å) and 2 Br at 3.56 Å", "Au1": "6 Cs at 3.69 Å [octahedron]", "Au2": "6 Cs at 3.55 Å [octahedron, angles 85 to 95°]", "H": "6 Cs at 3.42 Å [HCs₆ octahedron]", "Br": "6 Cs at 3.56 Å [BrCs₆ octahedron, angles 86 to 94°]"}, "lowest_mixture_of_other_formulas": [{"formula": "CsAu", "space_group": "Cmcm", "share_of_atoms": 0.5, "formation_energy_eV_per_atom": -0.321, "structure_is_from": "Alexandria"}, {"formula": "CsBr", "space_group": "Pm-3m", "share_of_atoms": 0.375, "formation_energy_eV_per_atom": -2.06, "structure_is_from": "the Materials Project"}, {"formula": "CsH", "space_group": "Pm-3m", "share_of_atoms": 0.125, "formation_energy_eV_per_atom": -0.3, "structure_is_from": "the Materials Project"}], "energy_above_that_mixture_meV_per_atom": 84}, "notes_on_the_results": {"notes": ["The CsAu in the mixture lies 4 meV per atom below a measured form, which is in space group Pm-3m (COD 1517937).", "The CsH in the mixture lies 7 meV per atom below a measured form, which is in space group Fm-3m (COD 9008622).", "No moments survive from a start with parallel spins.", "Whether the band gap is direct is left open, since the calculated cell is nearly 4 copies of a smaller one, whose bands it folds together."], "on_the_method": {"known_error": "On compounds with a large volume per atom in our tests, it missed measured formation enthalpies by 0.06 eV per atom and volumes by 1.7% on average. Its competing phases and elements may have used any of our builds. Put on one zero, their energies agreed within 0.13 meV per atom in nine of ten, but about one magnetic run in fifty ended in another state."}}, "run_times": {"relaxation_and_ground_state": ["The learned potential PET-MAD, first guess at the structure, which DFT may not use (16 atoms): 10 s on 4 vCPUs (Intel Xeon).", "Our DFT code, r²SCAN+rVV10 single point, 2 runs (16 atoms): 16 s (2×2×2 k-mesh) and 27 s (16 k-points, spin-polarised) on 4 vCPUs (Intel Xeon).", "Our DFT code, r²SCAN+rVV10 relaxation, 2 runs (16 atoms): 19 s (16 k-points, 5 steps) and 25 s (4×4×4 k-mesh, 2 steps) on 16 vCPUs (Intel Xeon).", "Our DFT code, r²SCAN+rVV10 single point with band energies (16 atoms, 16 k-points, bands at 13 k-points): 9 s on 16 vCPUs (Intel Xeon).", "Our DFT code, r²SCAN+rVV10 single point with band energies (16 atoms, 16 k-points, bands at 6 k-points): 31 s on 4 vCPUs (Intel Xeon).", "Our DFT code, r²SCAN+rVV10+SOC single point with band energies (16 atoms, 2×2×2 k-mesh, bands at 7 k-points): 38 s on 16 vCPUs (Intel Xeon).", "Together these used 30 vCPU-minutes."]}}